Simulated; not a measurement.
{"formula": "CaZnSi", "space_group": "P6_3/mmc", "property": "Bader charges", "method": {"name": "r²SCAN, with Bader's analysis of the density", "program": "our DFT code", "known_error": "In our tests on over 100 crystals, our DFT code's and VASP's mean charges of an element differed by 0.01 e in the median, and by about 0.3 e at most, in perchlorates, where our DFT code's match a calculation with all the electrons."}, "notes": ["A Bader charge is not an oxidation state: in a salt it's usually smaller, and in an alloy it also counts how the atoms share the space.", "Our own script averages the atoms' charges, and gives any maximum of the density on a bond between two like atoms of a non-metal or metalloid to those atoms.", "Electrons between the atoms, as in an electride, count as an atom's unless the density has a maximum there.", "The remaining notes are on the crystal's structure and ground state.", "A crystal with this formula and space group has been made, but this one began from another, predicted structure, and needn't have the same arrangement of atoms."], "values": {"mean_charges_e": {"Ca": 1.42, "Zn": -0.32, "Si": -1.1}, "mean_basin_volumes_Å3": {"Ca": 14.5, "Zn": 20.6, "Si": 28.8}}, "structure": {"cell": {"a": 4.156, "c": 17.065}, "sites": [["Ca", "2a", 0, 0, 0], ["Ca", "2b", 0, 0, 0.25], ["Zn", "4f", "1/3", "2/3", 0.1251], ["Si", "4f", "1/3", "2/3", 0.6232]], "relaxed_in": "r²SCAN", "starting_structure": "a calculated one from the Alexandria database"}, "ground_state": {"method": "r²SCAN", "program": "our DFT code", "energy_above_hull_meV_per_atom": 23, "magnetic_order": "none"}, "notes_on_the_results": {"notes": ["The remaining notes are on the crystal's structure and ground state.", "The crystal lies 23 meV per atom above another structure of this formula, one from the Materials Project in space group P6_3/mmc too but with its atoms arranged differently."]}, "run_times": {"this_property": ["Our DFT code, r²SCAN single point with Bader charges (12 atoms, 432 k-points): 33 s on 4 vCPUs (Intel Xeon)."]}}